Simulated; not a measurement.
{"property": "adsorption energy", "adsorbate": "pyridine", "adsorbate_name": "pyridine", "adsorbate_formula": "C5H5N", "surface": "Mo(110), with half a layer of O in threefold hollows (2×1)", "series": ["Adsorption of aromatic rings on Mo(110), with half a layer of O in threefold hollows (2×1), changing the ring", "Adsorption of pyridine on metals with adsorbed O, changing the metal, with its usual cover of O", "Adsorption of pyridine on the metals, nitrides and oxides that meet in selective deposition, changing the surface"], "definition": "The energy of the slab with one adsorbate, less those of the relaxed clean slab and the free adsorbate, so that a negative one means binding. It has no zero-point, thermal or spin–orbit term.", "method": "Plane-wave PAW DFT, with a dipole correction and Gaussian smearing of 0.2 eV, extrapolated to none. r²SCAN+rVV10 relaxed the slabs at a cutoff of 570 eV with a Γ-centred 3×3 mesh. rev-vdW-DF2 and vdW-DF2 each relaxed the lowest structure and its references again, with no search of its own (so a looser form may be lower in it) and with the slab scaled to its own lattice, at 510 eV (570 for vdW-DF2). The free adsorbate is in a box, at Γ with 0.01 eV of smearing, relaxed from a conformer that the learned potential OrbMol chose. The DFT code's cutoffs are the middle of a smooth edge, and its single points have its search for lower electronic states. The slab's runs have no spin.", "slab": "The slab was cut from the bulk crystal, with 4 atomic layers. The lowest 2 are held at the bulk's places. Its cell has 64 Mo and 8 O, and one adsorbate on one side, which is 0.89 per nm².", "search": "The learned potential PET-MAD with D3 and another learned potential proposed poses from 240 starts and 64 further moves. DFT took a few steps in 10 trials, and went on to relax 5. The search was for the whole molecule, and didn't look for its reactions, whose products may lie much lower. Starts were put in contact, so a barrier may lie between the gas and a structure here.", "known_errors": "This sort of face wasn't checked against measurements. On others r²SCAN+rVV10 mostly bound small adsorbates too strongly, with mean errors of 23% for atoms, radicals and CO on bare metals, 31% for other molecules there and 41% on bare conducting compounds. Against the RPA on its own structures, on Cu, Ru, Mo and TiN, r²SCAN+rVV10 bound molecules more strongly by 0.42 eV on average (44%, in 38 cases), and atoms and radicals by 0.45 eV (12%, in 17). rev-vdW-DF2 did so by 21% and 13%. In 70 random cases, two searches that were at least as thorough as this one differed by over 0.05 eV in five (by up to 1.2 eV, or about 50%), and in a sixth only one of them found a minimum with the molecule whole. So a lower structure is missed in a few per cent or more. In 25 cases, 1.3 to 2 times the area moved the energy by 0.02 eV on average (1%), and 0.19 at most. On ten metallic faces two more held layers moved CO's and O's energies by 0.06 eV on average (2%), and by 0.13 at most.", "notes": ["The pattern of O is borrowed from W(110)."], "adsorption_energy_eV": {"r²SCAN+rVV10": -1.3, "rev-vdW-DF2": -1.15, "vdW-DF2": -0.83}, "agreement": "The 3 functionals agree on the sign. They span 0.47 eV, or 36% of r²SCAN+rVV10's value.", "log10_of_the_desorption_rate_per_s": {"about": "Only an estimate, which takes the binding energy for the barrier. Its prefactor of 1e16 per second is assumed, and could be off by two or three powers of ten. Each 0.1 eV of error in the energy is about another, and r²SCAN+rVV10 mostly binds too strongly, so the true rate is probably higher, and may lie outside the range. A reaction may come first.", "150 °C": {"r²SCAN+rVV10": 1, "range_over_the_functionals": [1, 6]}, "300 °C": {"r²SCAN+rVV10": 5, "range_over_the_functionals": [5, 9]}}, "in_r²SCAN+rVV10": {"geometry": {"about": "A bond here is a distance within 0.4 Å of the sum of two covalent radii, or 0.3 Å with H.", "binding": "Its N is bonded to 2 Mo of the surface.", "bonds_to_the_surface": {"adsorbate N (which had bonds to 2 C) to surface Mo (which had 2 O among its neighbours)": {"ang": [2.34], "bond_index_ICOBI": [0.3]}, "adsorbate N (which had bonds to 2 C) to surface Mo (which had 1 O among its neighbours)": {"ang": [2.57], "bond_index_ICOBI": [0.12]}}, "height_of_its_lowest_N_over_the_outermost_O_ang": 1.01, "its_most_changed_bonds_free_and_adsorbed_ang": {"C–N": [[1.334, 1.354], [1.334, 1.352]], "C–C": [[1.389, 1.378], [1.388, 1.384], [1.388, 1.391], [1.389, 1.386]]}, "angles_free_and_adsorbed_deg": {"at its bonded N": [[117.1], [116.9]]}, "largest_move_in_the_slab_but_for_H_ang": {"Mo": 0.12}, "shortest_distance_to_its_periodic_images_ang": 6.68}, "parts_of_the_energy_eV": {"straining_the_slab": 0.14, "straining_the_adsorbate": 0.07, "joining_the_two_in_those_shapes": -1.51}, "rVV10's_term_within_the_whole_eV": -0.5, "bader_charges_e": {"net_on_the_adsorbate's_atoms": 0.02, "at_its_closest_bonds_before_and_after": {"surface Mo (which had 2 O among its neighbours)": [0.62, 0.8], "adsorbate N (which had bonds to 2 C)": [-1.24, -1.33], "surface Mo (which had 1 O among its neighbours)": [0.37, 0.46]}}, "dipole_of_the_free_adsorbate_debye": 2.27, "work_function_clean_and_covered_eV": [5.17, 3.86], "d_band_centre_of_the_clean_site_from_the_fermi_level_eV": {"Mo": -0.29}, "other_relaxed_structures": [{"binding": "Its N is bonded to 1 Mo of the surface.", "closest_bonds": ["adsorbate N (which had bonds to 2 C) to surface Mo (which had 1 O among its neighbours), 2.30 Å"], "energy_from_the_same_zero_eV": -1.3}, {"binding": "Its N is bonded to 2 Mo of the surface; 1 of its C is bonded to 2 Mo of the surface.", "closest_bonds": ["adsorbate N (which had bonds to 2 C) to surface Mo (which had 2 O among its neighbours), 2.16 Å", "adsorbate C (which had bonds to 1 C, 1 H and 1 N) to surface Mo (which had 1 O among its neighbours), 2.29 Å"], "energy_from_the_same_zero_eV": -0.95}], "structure": {"about": "In Å, from the slab's nearest atom, with z along the outward normal.", "cell_ang": [[10.891, 0.0, 0.0], [-3.63, 10.268, 0.0], [0.0, 0.0, 29.0]], "adsorbate": ["C 2.85 0.51 4.22", "C 2.61 -0.75 3.71", "C 1.74 -0.89 2.63", "N 1.17 0.17 2.02", "C 1.35 1.38 2.59", "C 2.18 1.59 3.67", "H 3.54 0.65 5.05", "H 3.07 -1.64 4.12", "H 1.47 -1.87 2.26", "H 0.80 2.21 2.14", "H 2.30 2.60 4.05"], "nearest_atoms_of_the_slab": ["Mo 0.00 0.00 0.00", "O -0.60 -1.72 1.02", "Mo 1.65 2.70 -0.21", "Mo 2.57 0.06 -0.13", "Mo 0.84 -2.60 -0.15", "O -1.50 0.95 1.03", "O 3.09 3.50 1.00", "Mo -0.96 2.55 -0.13", "O 0.35 -4.22 1.00", "O 4.01 0.93 1.03", "Mo 3.47 -2.48 -0.19", "O 4.89 -1.65 1.01", "O -2.38 3.50 1.00", "Mo 0.75 5.22 -0.18"]}}, "as_the_other_functionals_relaxed_it": {"rev-vdW-DF2": {"lattice_longer_by_percent": 0.1, "bond_from_its_N_to_Mo_ang": 2.33}, "vdW-DF2": {"lattice_longer_by_percent": 2.7, "binding": "Its N is bonded to 1 Mo of the surface.", "bond_from_its_N_to_Mo_ang": 2.5}}, "orbital_levels_from_the_vacuum_eV": {"about": "An empty level within 1.2 eV of the vacuum is left out.", "r²SCAN+rVV10": {"free_adsorbate": {"highest_filled": -6.22, "lowest_empty": -1.66}}}, "runs_below": "They are those on the slab with its adsorbate, and any that ran out of memory. The references' had like inputs, and are left out with their warnings. The first steps were stopped after six on purpose, which the DFT code can call a failure.", "run_times": ["relaxations with a learned potential, and not DFT (83 atoms): 52 s on one shared H100.", "search for poses with the learned potential PET-MAD-S 1.6.0 and D3 (83 atoms): 1,063 s on 16 vCPUs (AMD EPYC).", "r²SCAN+rVV10 first steps from several poses in the DFT code, 3 runs (83 atoms): 876 to 2,400 s each on 8 vCPUs (AMD EPYC, Intel Xeon).", "r²SCAN+rVV10 relaxation, 5 runs (83 atoms): 396 to 2,864 s each on 8 vCPUs (AMD EPYC, Intel Xeon).", "r²SCAN+rVV10 single point, 4 runs (83 atoms): 214 to 402 s each on 16 vCPUs (AMD EPYC).", "run in the DFT code that needed more memory, 2 runs: 86 to 353 s each on 8 vCPUs (AMD EPYC).", "rev-vdW-DF2 relaxation (83 atoms): 932 s on 8 vCPUs (AMD EPYC).", "rev-vdW-DF2 single point (83 atoms): 57 s on 16 vCPUs (AMD EPYC).", "vdW-DF2 relaxation (83 atoms): 482 s on 16 vCPUs (AMD EPYC).", "vdW-DF2 single point (83 atoms): 71 s on 16 vCPUs (AMD EPYC)."]}